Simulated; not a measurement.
{"title": "Diffusion of Ti through orthorhombic MoN, by Mo vacancies", "series": ["Guests in orthorhombic MoN, on the Mo site", "Ti in conducting nitrides, on a metal's site"], "method": "Plane-wave PAW DFT in our DFT code, in a neutral periodic cell of the ideal crystal, of fixed size, at 0 K, with no zero-point energy or spin–orbit coupling. The learned potential PET-OMat-S 1.0 proposed starting structures, and gives none of the values. r²SCAN relaxed them with quicker settings: a 2×2×2 k-mesh, a smearing of 0.2 eV, coarser grids, larger cores for a host's late metals, and plane waves that fade out around 390 eV. r²SCAN's energies are single points at those structures, on a 7×7×6 mesh (interpolated from a coarser one) with that cutoff at 510 eV and a search for lower electronic and magnetic states, and are extrapolated from a smearing of 0.1 eV to none. PBEsol, RPBE and optB86b-vdW gave single points on the coarse mesh, with spin only where r²SCAN has moments and with those structures stretched to each one's own lattice, and take r²SCAN's correction for the mesh. ", "search": "The potential found 17 forms and tried 89 paths between them. r²SCAN then made 15 relaxations, screened the saddles that could matter by single points, and made 15 climbing-image elastic bands, from bent starts. No saddle's vibrations were calculated. The search allows one vacancy, within 4.8 Å of the guest, and at most one host atom on a wrong site, so it leaves out clusters of vacancies. This is diffusion through the perfect lattice, while in a real film grain boundaries are often much faster.", "definitions": "The migration barrier is the highest saddle of the lowest path found on which the guest can travel without end, over the defect's lowest form. The pair has to travel as a whole, so the vacancy must also get round the guest, or leave it and come back. A binding energy is positive where the two attract. The activation energies are the highest saddle over the lone guest on its site, with and without the cost of making the vacancy, and hold at low temperature while few guests are paired. But where a vacancy costs less than the binding energy, most guests on these sites are paired in equilibrium, so the one with equilibrium vacancies counts from the pair, and equals the migration barrier. Clusters aren't allowed for. A guest that prefers another sort of site has to pay that difference too. A removed host atom goes to a reservoir at either of two limits. Each is where the host meets that pure element (body-centred cubic Mo; N₂ gas) or, if that comes first, where the other element's vacancies cost nothing. Each method has its own limits, which are named as in r²SCAN. These are outer bounds, which ignore antisites, the host's other compounds and any that the guest would form. A relaxation volume is by how much the defect would swell the crystal at a fixed shape (which the bulk modulus also assumes), and directions are on the conventional cell's three axes.", "known_errors": "Against measurements, the main method's activation energies with equilibrium vacancies, taken at a pure element's chemical potential or midway between the two and not at these records' narrower limits, were 51% off on average (2.25 eV, and at worst 101% too high, for Mo in MoSi₂) for 10 cases in TiC, ZrC, NbC, NiAl, MoSi₂, TiSi₂, CoSi₂ and TiN, and 9 were too high. That misses our mark for the values. The other functionals erred alike. The cell's size and the search's limits explain a part. The rest, which wasn't tested, is probably that real samples are off stoichiometry, and diffuse by clusters of defects or along boundaries. So diffusion in a real film may be many decades faster. The barrier wasn't checked apart from the other terms. In tests, a final mesh 1.6 times as dense moved 9 barriers by 0.01 eV on average (0.4% of their size, and 0.03 eV at most), and 21 vacancies' formation energies by 0.03 eV on average (1.4% of their size, and 0.13 eV at most). Cells of twice the size moved 14 barriers by 0.09 eV on average (3.0% of their size, and 0.39 eV at most), and 12 vacancies' formation energies by 0.07 eV on average (2.3% of their size, and 0.29 eV at most). VASP in our DFT code's place moved 7 barriers by 0.01 eV on average (0.3% of their size, and 0.02 eV at most), and 4 vacancies' formation energies by 0.01 eV on average (0.3% of their size, and 0.02 eV at most). The search can miss a lower path or form. Of 53 routes that a test searched again, twice as hard and with other potentials, 4 ended with a saddle or a resting form over 0.1 eV lower, and 2 with one that much higher, by up to 23% of the barrier. Binding energies are less sure in proportion. The denser mesh moved 7 of them by 0.03 eV on average (9% of their size, and 0.06 eV at most), and the larger cells moved 10 by 0.04 eV (10%, and 0.14 eV at most).", "doubts": ["Some of these results are doubtful; see the notes after them."], "host": {"name": "orthorhombic MoN", "structure": "MnP type, a distortion of the NiAs stacking, as a model of the hexagonal δ phase, which is unstable at 0 K in r²SCAN", "space_group": "Pnma (62)", "r²SCAN lattice constants, Å": [5.619, 2.854, 5.016], "r²SCAN bulk modulus, GPa": 355, "supercell": "96 sites, at least 10.24 Å from their images", "formation energy, eV per atom": {"r²SCAN": -0.51, "PBEsol": -0.61, "RPBE": -0.22, "optB86b-vdW": -0.59}, "r²SCAN mean Bader charges, e": {"Mo": 1.48, "N": -1.48}, "r²SCAN chemical potentials, in eV from the pure elements'": {"Mo-rich": {"Mo": 0.0, "N": -1.03}, "N-rich": {"Mo": -1.03, "N": 0.0}}}, "values": {"migration barrier, eV": {"r²SCAN": 2.74, "PBEsol": 3.1, "RPBE": 2.74, "optB86b-vdW": 2.96}, "vacancy's formation energy, eV": {"against pure Mo": {"r²SCAN": 1.04, "PBEsol": 1.07, "RPBE": 0.53, "optB86b-vdW": 1.07}, "Mo-rich": {"r²SCAN": 1.04, "PBEsol": 1.07, "RPBE": 0.53, "optB86b-vdW": 1.07}, "N-rich": {"r²SCAN": 0.01, "PBEsol": 0.0, "RPBE": 0.09, "optB86b-vdW": 0.0}}, "activation energy with equilibrium vacancies, eV": {"Mo-rich": {"r²SCAN": 3.6, "PBEsol": 4.09, "RPBE": 3.13, "optB86b-vdW": 3.94}, "N-rich": {"r²SCAN": 2.74, "PBEsol": 3.1, "RPBE": 2.74, "optB86b-vdW": 2.96}}, "binding energy of the lowest pair, eV": {"r²SCAN": 0.19, "PBEsol": 0.08, "RPBE": 0.14, "optB86b-vdW": 0.1}, "activation energy at a fixed concentration of vacancies, eV": {"r²SCAN": 2.56, "PBEsol": 3.02, "RPBE": 2.6, "optB86b-vdW": 2.87}, "r²SCAN binding energy of a pair 4.01 Å apart, partly with the quicker settings, eV": 0.02, "the path's highest hop that moves the guest": {"in which": "the guest moves 2.91 Å", "its top over the lowest pair, eV": {"r²SCAN": 2.65, "PBEsol": 2.55, "RPBE": 2.4, "optB86b-vdW": 2.52}}, "directions": "That barrier is for travel within the (1 0 0) plane or any equivalent. A vacancy that goes further than 4.8 Å from the guest wasn't tried, and might open more directions at that barrier.", "migration barrier in all three dimensions (an upper bound), eV": {"r²SCAN": 3.08, "PBEsol": 3.42, "RPBE": 3.04, "optB86b-vdW": 3.28}, "agreement": "r²SCAN, PBEsol, RPBE and optB86b-vdW put the migration barrier from 2.74 to 3.10 eV, a spread of 13% of r²SCAN's value."}, "rates": {"about": "Each is log₁₀ of a rate in s⁻¹, as ν exp(−E/kT) with that functional's energy. ν is 4.3 THz, the frequency in a sine-shaped well of the limiting hop's r²SCAN height, length and mass. That leaves out the entropy and the number of equivalent hops, which can add two or more decades, and an error of 0.1 eV is 0.75 decades at 400 °C.", "one pair's passages over the highest saddle": {"100 °C": {"r²SCAN": -24.4, "PBEsol": -29.3, "RPBE": -24.4, "optB86b-vdW": -27.4}, "400 °C": {"r²SCAN": -7.9, "PBEsol": -10.6, "RPBE": -7.9, "optB86b-vdW": -9.6}, "800 °C": {"r²SCAN": -0.3, "PBEsol": -1.9, "RPBE": -0.2, "optB86b-vdW": -1.3}}}, "the lowest form, in r²SCAN": {"form": "The guest is on a site of Mo, 0.07 Å from its centre. Empty site: Mo (2.6 Å from the guest).", "guest's nearest atoms' distances, Å": {"N": [2.08, 2.1, 2.15, 2.16, 2.19, 2.3], "Mo": [2.67]}, "guest's Bader charge, e": 1.83, "guest's Bader volume, Å³": 8.0, "guest's moment, μB": 0.0, "relaxation volume, Å³": -6.0, "atoms around the guest (x y z from it, Å)": "N 1.49 0.09 1.45; N -1.45 -1.41 0.58; N -1.46 1.44 0.63; N 1.30 -1.40 -1.01; N 1.28 1.44 -1.04; N -1.31 0.03 -1.89; Mo 0.02 1.51 2.20; Mo 2.77 0.06 -0.32; Mo -2.78 0.02 -0.35; Mo 0.00 2.90 -0.06; Mo 0.00 -2.91 -0.07; Mo 0.01 -1.44 -2.83; Mo 0.02 1.50 -2.86; N -1.33 0.07 3.15; N 1.48 -2.82 1.44"}, "the highest saddle, in r²SCAN": {"on a hop in which": "an atom of Mo moves 2.67 Å", "that atom's nearest atoms' distances, Å": {"N": [1.98, 1.98, 2.36, 2.36], "Mo": [2.53]}, "guest's nearest atoms' distances, Å": {"N": [1.99, 2.13, 2.14, 2.14, 2.17, 2.21]}, "guest's Bader charge, e": 1.78, "guest's Bader volume, Å³": 7.6, "guest's moment, μB": 0.02, "relaxation volume, Å³": -2.5, "atoms around the guest (x y z from it, Å)": "N 1.19 1.33 -0.89; N 1.47 0.02 1.54; N -1.40 1.44 0.72; N -1.43 -1.41 0.75; N 1.32 -1.43 -0.95; N -1.28 0.02 -1.81; Mo 0.06 -1.39 2.30; Mo 0.05 1.41 2.29; Mo -2.75 0.00 -0.25; Mo 2.79 -0.17 -0.11; Mo 0.05 -2.89 0.06; Mo 0.12 2.96 0.06; Mo 0.08 -1.42 -2.78; Mo 0.17 1.48 -2.77"}, "path": {"about": "Energies here are r²SCAN's with the quicker settings, over form A, which is the lowest with the final ones. These hops can be repeated without end, and each round advances the guest by 1.43 Å along [0 1 0] on average.", "forms": {"A": {"energy, eV": 0.0, "form": "The guest is on a site of Mo, 0.07 Å from its centre. Empty site: Mo (2.6 Å from the guest)."}, "B": {"energy, eV": 0.14, "form": "The guest is on a site of Mo, 0.1 Å from its centre. Empty site: Mo (2.8 Å from the guest)."}, "C": {"energy, eV": 0.17, "form": "The guest is on a site of Mo, 0.07 Å from its centre. Empty site: Mo (4.0 Å from the guest)."}, "D": {"energy, eV": 0.23, "form": "The guest is on a site of Mo, 0.07 Å from its centre. Empty site: Mo (4.0 Å from the guest)."}, "E": {"energy, eV": 0.22, "form": "The guest is on a site of Mo, 0.11 Å from its centre. Empty site: Mo (3.0 Å from the guest)."}}, "hops": [{"from": "B", "to": "C", "in which": "an atom of Mo moves 2.56 Å", "top, eV": null, "note": "Its top wasn't converged in DFT, but was judged to lie below the highest."}, {"from": "C", "to": "D", "in which": "an atom of Mo moves 2.67 Å", "top, eV": 2.76}, {"from": "D", "to": "E", "in which": "an atom of Mo moves 2.59 Å", "top, eV": null, "note": "Its top wasn't converged in DFT, but was judged to lie below the highest."}, {"from": "E", "to": "E", "in which": "the guest moves 2.91 Å", "top, eV": 2.64}, {"from": "E", "to": "D", "in which": "an atom of Mo moves 2.59 Å", "top, eV": null, "note": "Its top wasn't converged in DFT, but was judged to lie below the highest."}, {"from": "D", "to": "C", "in which": "an atom of Mo moves 2.67 Å", "top, eV": 2.76}, {"from": "C", "to": "B", "in which": "an atom of Mo moves 2.56 Å", "top, eV": null, "note": "Its top wasn't converged in DFT, but was judged to lie below the highest."}, {"from": "B", "to": "B", "in which": "the guest moves 2.66 Å", "top, eV": 2.18}]}, "notes_on_the_results": {"doubts": ["With the quicker settings the perfect supercell distorts by itself, and gains 0.07 eV. Its defects may distort it differently, so their energies are uncertain by about that much."]}, "run_times": ["r²SCAN relaxation of the perfect supercell, in our DFT code (96 atoms): 48 s on 16 vCPUs (AMD EPYC).", "r²SCAN single points at the full cutoff, on the fine mesh with a search for lower electronic states, and on the coarse mesh, in our DFT code, 11 runs (95 to 96 atoms): 359 to 2,191 s each on 16 vCPUs (AMD EPYC, Intel Xeon).", "single points in PBEsol, RPBE, optB86b-vdW, in our DFT code, 4 runs (95 to 96 atoms): 63 to 4,932 s each on 8 vCPUs (AMD EPYC, Intel Xeon).", "relaxations of a reference crystal or molecule in each functional, in our DFT code, 8 runs (1 to 8 atoms): 6 to 66 s each on 8 vCPUs (AMD EPYC).", "a search for forms and paths with the learned potential PET-OMat-S 1.0, which only proposes structures (95 atoms): 849 s on 8 vCPUs (Intel Xeon).", "a stretch of the search for the lowest path, which is many r²SCAN relaxations and elastic bands, in our DFT code, 7 runs (95 atoms): 899 to 4,956 s each on 16 vCPUs (AMD EPYC, Intel Xeon).", "single points in HSE06, in our DFT code (95 atoms): 120 s on one H100.", "a search for single sites' forms with the learned potential PET-OMat-S 1.0, which only proposes structures, 2 runs (95 to 96 atoms): 41 to 493 s each on 4 vCPUs (AMD EPYC, Intel Xeon).", "r²SCAN relaxations of one site, in our DFT code, 2 runs (95 to 96 atoms): 68 to 109 s each on 8 vCPUs (AMD EPYC)."]}